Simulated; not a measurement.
{"formula": "RuAl2", "space_group": "I4/mmm", "property": "phonon spectrum", "method": {"name": "harmonic phonons by finite displacements in r²SCAN", "program": "The DFT code for the forces and phonopy 4.13 for the interpolation, with our own scripts for the force constants and sums", "known_error": "In our tests on crystals that r²SCAN makes metals without moments, the entropy at 298 K was typically 2% from the measured one and at worst 13% too low (13 crystals), the highest optical frequency at Γ, without any longitudinal shift, typically 4% and at worst 14% (14), and the zone's boundary wasn't tested."}, "notes": ["The force constants are from frozen waves at 14 distinct wavevectors, on a superlattice that is at least 15 Å across.", "The electrons are smeared by 0.15 eV, which weakens any anomaly that comes from the Fermi surface.", "The sums over the modes are given whether or not the crystal survives to each temperature, and leave out anharmonicity, thermal expansion and the electrons' part.", "The k-points can move a metal's low modes far: in our tests a denser mesh raised one by half in one metal, and made a large imaginary one real in another.", "An instability that the Fermi surface causes between the calculated wavevectors could be missed, as could a weak one to a uniform strain.", "The Debye temperature is that of a Debye spectrum with the same mean frequency, and can lie far from the usual one, which rests on the sound waves.", "The dispersion's lines are in the reciprocal axes of the conventional cell, and run from Γ up to the wave that doubles the primitive cell. A point with * is interpolated, which is least sure for the lowest branches, and can make a real mode imaginary.", "Wavevectors q are in the reciprocal axes of the conventional cell.", "The remaining notes are on the crystal's structure and ground state.", "A real form can lie above another if it is made at high pressure or temperature. DFT can also misrank two forms, as r²SCAN puts rutile above anatase, and hcp Co above bcc."], "caution": "Some of these results are doubtful; see the notes after them.", "structure": {"cell": {"a": 3.122, "c": 8.445}, "sites": [["Ru", "2a", 0, 0, 0], ["Al", "4e", 0, 0, 0.3409]], "relaxed_in": "r²SCAN", "starting_structure": "a calculated one from the Materials Project"}, "values": {"has_imaginary_modes": false, "highest_frequency_cm-1": 467, "optical_frequencies_at_gamma_cm-1": [257, 266, 266, 339, 339, 456], "frequencies_at_zone_boundary_cm-1": {"q = (1/2, 0, 1/2)": [143, 187, 229, 237, 283, 286, 294, 424, 440], "q = (0, 0, 1)": [146, 164, 164, 226, 226, 343, 343, 390, 410], "q = (1/2, 1/2, 0)": [171, 181, 212, 252, 285, 307, 361, 389, 390]}, "dispersion_cm-1": {"(ζ, 0, 0)": {"ζ = 0": [0, 0, 0, 257, 266, 266, 339, 339, 456], "ζ = 1/4*": [124, 132, 174, 225, 276, 321, 343, 361, 454], "ζ = 1/2*": [121, 188, 233, 241, 279, 297, 309, 380, 466], "ζ = 3/4*": [102, 177, 200, 239, 255, 312, 329, 387, 447], "ζ = 1": [146, 164, 164, 226, 226, 343, 343, 390, 410]}, "(ζ, ζ, 0)": {"ζ = 0": [0, 0, 0, 257, 266, 266, 339, 339, 456], "ζ = 1/8*": [76, 99, 139, 237, 268, 339, 341, 343, 451], "ζ = 1/4*": [135, 159, 205, 227, 273, 331, 344, 349, 452], "ζ = 3/8*": [161, 170, 219, 248, 281, 319, 353, 358, 425], "ζ = 1/2": [171, 181, 212, 252, 285, 307, 361, 389, 390]}, "(0, 0, ζ)": {"ζ = 0": [0, 0, 0, 257, 266, 266, 339, 339, 456], "ζ = 1/4*": [49, 49, 62, 261, 261, 283, 340, 340, 452], "ζ = 1/2*": [99, 99, 109, 250, 250, 333, 342, 342, 439], "ζ = 3/4*": [137, 143, 143, 236, 236, 343, 343, 372, 422], "ζ = 1": [146, 164, 164, 226, 226, 343, 343, 390, 410]}}, "density_of_states": {"bin_width_cm-1": 25, "percent_of_modes": [0, 0, 0, 1, 4, 5, 6, 6, 9, 11, 11, 7, 7, 6, 6, 7, 5, 5, 2]}, "mean_frequency_cm-1": 275, "mean_frequency_by_element_cm-1": {"Ru": 199, "Al": 314}, "debye_temperature_of_the_mean_frequency_K": 528, "widest_gap_cm-1": 0, "zero_point_energy_meV_per_atom": 51.2, "vibrational_free_energy_meV_per_atom": {"50 K": 51, "100 K": 50, "200 K": 41, "298 K": 23, "600 K": -72, "1000 K": -256}, "vibrational_entropy_J_per_K_mol_atoms": {"50 K": 0.7, "100 K": 4.2, "200 K": 13.6, "298 K": 21.5, "600 K": 37.5, "1000 K": 50.0}, "isochoric_heat_capacity_J_per_K_mol_atoms": {"50 K": 2.1, "100 K": 8.9, "200 K": 18.0, "298 K": 21.3, "600 K": 24.0, "1000 K": 24.6}, "isochoric_specific_heat_at_298_K_J_per_g_K": 0.413, "mean_on_site_force_constant_N_per_m": {"Ru": 259, "Al": 168}, "rms_displacement_along_one_axis_at_298_K_Å": {"Ru": 0.053, "Al": 0.067}, "rms_displacement_along_one_axis_at_0_K_Å": {"Ru": 0.031, "Al": 0.047}, "rms_displacement_by_axis_at_298_K_Å": {"Ru": {"c": 0.062, "perpendicular to c": 0.048}, "Al": {"c": 0.064, "perpendicular to c": 0.068}}}, "measured": ["Measured on Al2Ru (orthorhombic TiSi2 type, Fddd): Debye temperature 520 K (ceramic, from elastic constants, ultrasonic pulse echo).", "Measured on Al2Ru (orthorhombic TiSi2 type, Fddd): heat capacity 62.01 J/(mol K) (ceramic, 300 K, laser flash).", "Measured on Al2Ru (orthorhombic TiSi2 type, Fddd): heat capacity 62.01 J/(mol K), or 20.67 J/(K·mol of atoms) (ceramic, 300 K, laser flash)."], "ground_state": {"method": "r²SCAN", "program": "dft", "energy_above_hull_meV_per_atom": 20, "magnetic_order": "none"}, "notes_on_the_results": {"notes": ["The zone's boundary is listed only where a wave doubles the cell. The softest mode there has 84% of its kinetic energy on Ru and 16% on Al, and moves the atoms mostly along c. Ru moves furthest.", "The spectrum has no gap wider than 6 cm⁻¹.", "It's calculated as a metal, without LO–TO splitting, so if the real crystal has a gap, the top of each band of modes may be too low.", "The remaining notes are on the crystal's structure and ground state.", "The crystal lies 20 meV per atom above another structure of this formula, one from the Materials Project in space group Fddd.", "The ground state's bands, in r²SCAN, touch or overlap only slightly, and that functional can close a real gap."]}, "run_times": {"this_property": ["r²SCAN single point, 43 runs: from 12 s (3 atoms, 3,240 k-points) to 73 s (18 atoms, 540 k-points) on 16 vCPUs (AMD EPYC), summing to 31 min.", "phonopy, phonon spectrum and thermal properties from given force constants (3 atoms): 1 s on 4 vCPUs (AMD EPYC).", "phonopy, phonon density of states from given force constants (3 atoms): 2 s on 4 vCPUs (AMD EPYC).", "phonopy, phonon dispersion from given force constants (3 atoms): 2 s on 4 vCPUs (AMD EPYC).", "Together these used 8.2 vCPU-hours."]}}